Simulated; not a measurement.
{"formula": "Mg2Ag3Al2", "space_group": "C2/m", "property": "relaxed structure and formation energy", "method": {"name": "r²SCAN", "program": "dft", "known_error": "On alloys and other crystals with few anions or none in our tests, it missed measured formation enthalpies by 0.05 eV per atom and volumes by 1.5% on average. Its competing phases and elements may have used any of our builds. Put on one zero, their energies agreed within 0.13 meV per atom in nine of ten, but about one magnetic run in fifty ended in another state."}, "notes": ["A learned potential took the relaxation's first steps, and DFT finished it. No distortion of lower symmetry was looked for, except any that an order of spins or orbitals brings, so the crystal may be unstable against one.", "The hull is built from a list of measured and predicted phases of these elements, in the same method. Most of those were relaxed by a learned potential and then loosely by DFT, which in a few left the potential's cell as it was.", "In our tests the cohesive energies of 22 transition metals missed by 0.4 eV per atom on average, and a compound carries its elements' errors in proportion.", "The states at the Fermi level are averaged over about 0.1 eV.", "A label such as Ag1 counts that element's sites, in the structure's order.", "The formation energy is relative to hcp Mg, fcc Ag and fcc Al.", "Our list of phases has no other structure of this formula, so none was compared."], "structure": {"cell": {"a": 9.367, "b": 4.143, "c": 6.37, "beta": 99.17}, "sites": [["Mg", "4i", 0.4213, 0, 0.2657], ["Ag", "2a", 0, 0, 0], ["Ag", "4i", 0.292, 0, 0.8323], ["Al", "4i", 0.1405, 0, 0.4312]], "relaxed_in": "r²SCAN", "before_relaxation": {"source": "a calculated one from the Alexandria database", "space_group": "C2/m", "cell": {"a": 9.627, "b": 4.165, "c": 6.346, "beta": 98.55}, "sites": [["Mg", "4i", 0.4212, 0, 0.2661], ["Ag", "2a", 0, 0, 0], ["Ag", "4i", 0.2915, 0, 0.8286], ["Al", "4i", 0.1386, 0, 0.4305]]}}, "values": {"formation_energy_eV_per_atom": -0.078, "energy_above_hull_meV_per_atom": 78, "cohesive_energy_eV_per_atom": 2.82, "band_gap_eV": 0.0, "states_at_fermi_level_per_eV_per_atom": 0.29, "unenhanced_sommerfeld_coefficient_mJ_per_K2_per_mol_of_atoms": 0.67, "density_g_per_cm3": 5.8, "volume_Å3_per_atom": 17.43, "magnetic_order": "none", "dimensions_of_bonding": 3, "is_polar": false, "nearest_neighbours_Å": {"Ag–Al": 2.72, "Mg–Ag": 2.83}, "neighbours": {"Mg": "6 Ag (1 at 2.83, 3 at 2.85 and 2 at 2.88 Å), 5 Al (2 at 2.95, 1 at 2.98 and 2 at 2.99 Å) and 1 Mg at 3.11 Å [cuboctahedron]", "Ag1": "4 Mg at 2.85 Å, 2 Al at 2.85 Å and 6 Ag (4 at 2.93 and 2 at 3.09 Å) [cuboctahedron]", "Ag2": "3 Al (1 at 2.72 and 2 at 2.80 Å), 4 Mg (1 at 2.83, 1 at 2.85 and 2 at 2.88 Å) and 5 Ag (2 at 2.93, 1 at 3.09 and 2 at 3.16 Å) [cuboctahedron]", "Al": "4 Ag (1 at 2.72, 2 at 2.80 and 1 at 2.85 Å), 3 Al (1 at 2.90 and 2 at 2.95 Å) and 5 Mg (2 at 2.95, 1 at 2.98 and 2 at 2.99 Å) [cuboctahedron]"}, "lowest_mixture_of_other_formulas": [{"formula": "MgAg2Al", "space_group": "Fm-3m", "share_of_atoms": 0.571, "formation_energy_eV_per_atom": -0.158, "structure_is_from": "the Materials Project"}, {"formula": "MgAgAl", "space_group": "Cmcm", "share_of_atoms": 0.429, "formation_energy_eV_per_atom": -0.153, "structure_is_from": "our own calculations"}], "energy_above_that_mixture_meV_per_atom": 78}, "notes_on_the_results": {"notes": ["No lower state came from starting with parallel spins."]}, "run_times": {"relaxation_and_ground_state": ["The learned potential PET-MAD, first guess at the structure, which DFT may not use (7 atoms): 16 s on 4 vCPUs (AMD EPYC).", "r²SCAN single point, 4 runs (7 atoms): from 11 s (72 k-points, spin-polarised) to 23 s (288 k-points, spin-polarised, light settings) on 4 vCPUs (Intel Xeon), summing to 68 s.", "r²SCAN single point (7 atoms, 768 k-points): 10 s on 16 vCPUs (Intel Xeon).", "r²SCAN relaxation, 2 runs (7 atoms): 7 s (360 k-points, 6 steps) and 8 s (768 k-points, 4 steps) on 16 vCPUs (AMD EPYC).", "r²SCAN single point with band energies (7 atoms, 400 k-points, bands at 546 k-points): 23 s on 16 vCPUs (Intel Xeon).", "Together these used 18 vCPU-minutes."]}}